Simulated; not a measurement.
{"formula": "Tl3CmCl6", "space_group": "P2_1/c", "property": "electric field gradients and quadrupole couplings", "method": {"name": "r²SCAN+rVV10", "program": "dft", "known_error": "In our tests on 74 crystals, none a known magnet or with a U, 83 quadrupole couplings lay typically 10% from the measured ones, but small ones can be far off, and in four salts with nearly degenerate d orbitals Fe's Mössbauer splittings were mostly 1.6 to 3 times too large."}, "notes": ["The gradients are for atoms at rest. Vzz is the tensor's principal value of largest size. A coupling is the size of eQVzz/h, for the isotope's tabulated quadrupole moment Q (Stone, IAEA, INDC(NDS)-0833, 2021). A site's number counts its element's sites in the structure's order.", "Spin–orbit coupling is left out, which can move the gradients at and beside Tl and Cm. In our tests it moved some heavy elements' by next to nothing, and Bi's in Bi₂Se₃ by over half.", "We haven't compared a gradient at Tl1 and Tl2 with measurement, so the known error doesn't cover it.", "The gradients are those of the magnetic state, whose order, uneven filling of the orbitals or slight distortion can give a site a gradient or an asymmetry that the structure's symmetry forbids. Where it makes a site's atoms differ, the largest is given. An NQR line leaves out the hyperfine field of that order, which would split it.", "The remaining notes are on the crystal's structure and ground state.", "Nearly all the compounds of Cm from which the hull is built are copies of like elements' compounds, so a missing competing phase is likelier than usual.", "Without spin–orbit coupling, the gap in r²SCAN+rVV10 of a halide of Tl or Pb is typically about 10% too narrow.", "With spin–orbit coupling a gap in r²SCAN+rVV10 is usually too narrow, so it needn't be nearer the real one than the gap without.", "r²SCAN+rVV10 can choose the wrong magnetic order, or give one to a crystal that really has none."], "caution": "The crystal's structure or ground state is in some doubt; see the notes after the results.", "values": {"sites": {"Tl1": {"Vzz_1e21_V_per_m2": 5.83, "asymmetry": 0.63}, "Tl2": {"Vzz_1e21_V_per_m2": 4.33, "asymmetry": 0.65}, "Cm": {"Vzz_1e21_V_per_m2": null}, "Cl1": {"Vzz_1e21_V_per_m2": 2.31, "asymmetry": 0.35, "Vzz_axis": "at 20° to its shortest bond (to Cm)", "isotope": "35Cl", "quadrupole_coupling_size_MHz": 4.57, "highest_NQR_line_MHz": 2.33}, "Cl2": {"Vzz_1e21_V_per_m2": 3.82, "asymmetry": 0.42, "Vzz_axis": "towards a neighbouring Cm", "isotope": "35Cl", "quadrupole_coupling_size_MHz": 7.54, "highest_NQR_line_MHz": 3.88}, "Cl3": {"Vzz_1e21_V_per_m2": -2.97, "asymmetry": 0.08, "Vzz_axis": "at 79° to its shortest bond (to Cm)", "isotope": "35Cl", "quadrupole_coupling_size_MHz": 5.87, "highest_NQR_line_MHz": 2.94}}}, "structure": {"cell": {"a": 7.169, "b": 8.299, "c": 12.126, "beta": 120.24}, "sites": [["Tl", "2a", 0, 0, 0], ["Tl", "4e", 0.1983, 0.0904, 0.7436], ["Cm", "2d", 0.5, 0, 0.5], ["Cl", "4e", 0.137, 0.1578, 0.4541], ["Cl", "4e", 0.2757, 0.721, 0.4215], ["Cl", "4e", 0.4164, 0.067, 0.2612]], "relaxed_in": "r²SCAN+rVV10", "starting_structure": "a guess, made by putting other elements into another crystal's structure, with its cell estimated from like compounds, by learned potentials and a fit to DFT's volumes"}, "ground_state": {"method": "r²SCAN+rVV10", "program": "dft", "energy_above_hull_meV_per_atom": 49, "magnetic_order": "ferromagnetic", "kind_of_order_is_decided_in_this_method": false}, "notes_on_the_results": {"notes": ["In 10²¹ V/m², Vzz comes out as −3.64 (asymmetry 0.75) at Cm. That isn't given as a value, since the f shell may be partly filled, and this calculation can't be relied on for which of its orbitals are filled.", "By Löwdin's projections, Cl1's p orbital along the axis of Vzz holds 1.77 electrons, and the two across it 1.82 each on average; Cl2's p orbital along the axis of Vzz holds 1.75 electrons, and the two across it 1.84 each on average; Cl3's p orbital along the axis of Vzz holds 1.85 electrons, and the two across it 1.78 each on average. These counts move charge from anions to cations, so they compare only between sites with like neighbours, and to about 0.03 electron. In our tests an imbalance of under 0.2 electron followed the gradient poorly.", "The remaining notes are on the crystal's structure and ground state.", "The magnetic order is undecided, since the lowest states are too close to rank with confidence. The spins lie 7.2 Å or more apart and hardly couple, so they would be paramagnetic at all but the lowest temperatures.", "The gap depends on the order: in r²SCAN+rVV10 and on the same k-points, another state, with opposed spins and no net moment, has a gap that is 0.05 eV wider."]}, "run_times": {"this_property": ["r²SCAN+rVV10 single point with electric field gradients (20 atoms, 72 k-points, spin-polarised): 66 s on 16 vCPUs (Intel Xeon).", "r²SCAN+rVV10 single point (20 atoms, 72 k-points, spin-polarised): 1.7 min on 16 vCPUs (Intel Xeon).", "Together these used 45 vCPU-minutes."]}}